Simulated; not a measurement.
{"formula": "Pd3PtAs8", "space_group": "R-3", "property": "relaxed structure and formation energy", "method": {"name": "r²SCAN", "program": "dft", "known_error": "On compounds other than oxides and halides in our tests, it missed measured formation enthalpies by 0.06 eV per atom and volumes by 1.6% on average. Its competing phases and elements may have used any of our builds. Put on one zero, their energies agreed within 0.13 meV per atom in nine of ten, but about one magnetic run in fifty ended in another state."}, "notes": ["A learned potential took the relaxation's first steps, and DFT finished it. No distortion of lower symmetry was looked for, except any that an order of spins or orbitals brings, so the crystal may be unstable against one.", "The values with spin–orbit coupling rest on a further run, with no atom moved. All the others leave it out.", "The hull is built from a list of measured and predicted phases of these elements, in the same method. Most of those were relaxed by a learned potential and then loosely by DFT, which in a few left the potential's cell as it was.", "In our tests the cohesive energies of 22 transition metals missed by 0.4 eV per atom on average, and a compound carries its elements' errors in proportion.", "The states at the Fermi level are averaged over about 0.1 eV.", "A label such as As1 counts that element's sites, in the structure's order.", "The formation energy is relative to fcc Pd (ferromagnetic in r²SCAN, unlike the real metal; the moments lower that metal by about 10 meV per Pd atom), fcc Pt and black As (not its usual form).", "Our list of phases has no other structure of this formula, so none was compared."], "values": {"formation_energy_eV_per_atom": -0.406, "energy_above_hull_meV_per_atom": 0, "cohesive_energy_eV_per_atom": 3.82, "band_gap_eV": 0.0, "states_at_fermi_level_per_eV_per_atom": 0.08, "unenhanced_sommerfeld_coefficient_mJ_per_K2_per_mol_of_atoms": 0.19, "density_g_per_cm3": 8.46, "volume_Å3_per_atom": 18.21, "magnetic_order": "none", "formation_energy_with_spin_orbit_eV_per_atom": -0.405, "band_gap_with_spin_orbit_eV": 0.0, "states_at_fermi_level_with_spin_orbit_per_eV_per_atom": 0.08, "dimensions_of_bonding": 3, "is_polar": false, "nearest_neighbours_Å": {"As–As": 2.42, "Pd–As": 2.51, "Pt–As": 2.51}, "neighbours": {"Pd": "6 As (4 at 2.51 and 2 at 2.52 Å) [PdAs₆ octahedron, angles 85 to 95°]", "Pt": "6 As at 2.51 Å [PtAs₆ octahedron, angles 86 to 94°]", "As1": "1 As at 2.42 Å and 3 Pd at 2.51 Å", "As2": "1 As at 2.42 Å, 1 Pt at 2.51 Å and 2 Pd at 2.51 and 2.52 Å"}, "lowest_mixture_of_other_formulas": [{"formula": "PdAs2", "space_group": "Pa-3", "share_of_atoms": 0.5, "formation_energy_eV_per_atom": -0.345, "structure_is_from": "the Materials Project"}, {"formula": "PdPtAs4", "space_group": "P2_1/c", "share_of_atoms": 0.5, "formation_energy_eV_per_atom": -0.468, "structure_is_by_analogy": true}], "energy_above_that_mixture_meV_per_atom": 0}, "structure": {"cell": {"a": 8.513, "c": 10.444}, "sites": [["Pd", "9d", 0.5, 0, 0.5], ["Pt", "3b", 0, 0, 0.5], ["As", "6c", 0, 0, 0.116], ["As", "18f", 0.012, 0.2554, 0.3717]], "relaxed_in": "r²SCAN", "before_relaxation": {"source": "a guess, made by putting other elements into another crystal's structure, and relaxing or resizing it with learned potentials", "space_group": "R-3", "cell": {"a": 8.539, "c": 10.497}, "sites": [["Pd", "9d", 0.5, 0, 0.5], ["Pt", "3b", 0, 0, 0.5], ["As", "6c", 0, 0, 0.1153], ["As", "18f", 0.0126, 0.2552, 0.3716]]}}, "notes_on_the_results": {"notes": ["Through its 6 As, Pd shares corners with 8 Pd (Pd–As–Pd 116°) and 4 Pt. Through its 6 As, Pt shares corners with 12 Pd.", "The relaxed crystal is itself among the listed phases, one built by analogy with a form of Pd₃AuSb₈.", "No lower state came from starting with parallel spins.", "It has no gap, as the valence and conduction bands overlap, by at least 0.59 eV.", "With spin–orbit coupling it has no gap, as the valence and conduction bands overlap by at least 0.57 eV. Without it there is none, as they overlap by at least 0.59 eV. The two overlaps come from different k-points, so a change in them needn't all be the coupling's."]}, "run_times": {"relaxation_and_ground_state": ["The learned potential PET-MAD, first guess at the structure, which DFT may not use (12 atoms): 13 s on 4 vCPUs (AMD EPYC).", "r²SCAN single point, 4 runs (12 atoms): from 9 s (54 k-points, spin-polarised) to 19 s (128 k-points, spin-polarised, light settings) on 4 vCPUs (AMD EPYC), summing to 57 s.", "r²SCAN single point (12 atoms, 432 k-points): 12 s on 16 vCPUs (AMD EPYC).", "r²SCAN relaxation (12 atoms, 196 k-points, 5 steps): 13 s on 16 vCPUs (AMD EPYC).", "r²SCAN single point with band energies, 3 runs (12 atoms, 250 k-points): from 13 s (bands at 178 k-points) to 27 s (bands at 587 k-points) on 16 vCPUs (AMD EPYC), summing to 57 s.", "r²SCAN single point with band energies (12 atoms, 250 k-points, bands at 15 k-points): 22 s on 4 vCPUs (AMD EPYC).", "r²SCAN single point with density of states (12 atoms, 108 k-points, 864-point k-mesh for the density of states): 13 s on 16 vCPUs (AMD EPYC).", "r²SCAN+SOC single point with density of states (12 atoms, 108 k-points, 864-point k-mesh for the density of states): 33 s on 16 vCPUs (AMD EPYC).", "r²SCAN+SOC single point with band energies (12 atoms, 108 k-points, bands at 10 k-points): 15 s on 16 vCPUs (AMD EPYC).", "Together these used 44 vCPU-minutes."]}}